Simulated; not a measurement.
{"formula": "RbK3ZnSb2", "space_group": "P6_3/mmc", "property": "electric field gradients and quadrupole couplings", "method": {"name": "r²SCAN+rVV10", "program": "dft", "known_error": "In our tests on 74 crystals, 83 quadrupole couplings of various elements lay typically 10% from the measured ones, and within 25% four times in five, though small ones can be far off."}, "notes": ["The gradients are for atoms at rest. Vzz is the tensor's principal value of largest size. A coupling is the size of eQVzz/h, for the isotope's tabulated quadrupole moment Q (Stone, IAEA, INDC(NDS)-0833, 2021). A site's number counts its element's sites in the structure's order.", "Spin–orbit coupling is left out, which can move the gradients at and beside Sb. In our tests it moved some heavy elements' by next to nothing, and Bi's in Bi₂Se₃ by over half.", "The remaining notes are on the crystal's structure and ground state.", "The gap in r²SCAN+rVV10 is typically 20 to 30% too narrow, by our tests.", "With spin–orbit coupling a gap in r²SCAN+rVV10 is usually too narrow, so it needn't be nearer the real one than the gap without."], "values": {"sites": {"Rb": {"Vzz_1e21_V_per_m2": 0.4, "asymmetry": 0.01, "isotope": "87Rb", "quadrupole_coupling_size_MHz": 1.29, "highest_NQR_line_MHz": 0.646}, "K1": {"Vzz_1e21_V_per_m2": 0.56, "asymmetry": 0.0, "isotope": "39K", "quadrupole_coupling_size_MHz": 0.81, "highest_NQR_line_MHz": 0.405}, "K2": {"Vzz_1e21_V_per_m2": 1.98, "asymmetry": 0.0, "isotope": "39K", "quadrupole_coupling_size_MHz": 2.89, "highest_NQR_line_MHz": 1.45}, "Zn": {"Vzz_1e21_V_per_m2": -14.7, "asymmetry": 0.0, "isotope": "67Zn", "quadrupole_coupling_size_MHz": 43.5, "highest_NQR_line_MHz": 13.0}, "Sb": {"Vzz_1e21_V_per_m2": 9.81, "asymmetry": 0.0, "Vzz_axis": "along c (towards a neighbouring Zn)", "isotope": "121Sb", "quadrupole_coupling_size_MHz": 129, "highest_NQR_line_MHz": 38.6}}}, "structure": {"cell": {"a": 6.052, "c": 17.306}, "sites": [["Rb", "2b", 0, 0, 0.25], ["K", "2a", 0, 0, 0], ["K", "4f", "1/3", "2/3", 0.5976], ["Zn", "2c", "1/3", "2/3", 0.25], ["Sb", "4f", "1/3", "2/3", 0.1075]], "relaxed_in": "r²SCAN+rVV10", "starting_structure": "a calculated one, made by putting other elements into a structure from the Materials Project or the Crystallography Open Database and relaxing it with the learned potential PET-OMat"}, "ground_state": {"method": "r²SCAN+rVV10", "program": "dft", "energy_above_hull_meV_per_atom": 1, "magnetic_order": "none"}, "notes_on_the_results": {"notes": ["By Löwdin's projections, Sb's p orbital along the axis of Vzz holds 1.42 electrons, and the two across it 1.63 each on average. These counts move charge from anions to cations, so they compare only between sites with like neighbours, and to about 0.03 electron. In our tests such counts followed large changes of a gradient, but not always those of about 10%.", "The remaining notes are on the crystal's structure and ground state.", "The crystal's relaxation began in space group C222_1 with 14 atoms in the primitive cell, and ended within 0.03 Å of the higher symmetry of space group P6_3/mmc."]}, "run_times": {"this_property": ["r²SCAN+rVV10 single point with electric field gradients (14 atoms, 72 k-points): 74 s on 4 vCPUs (Intel Xeon).", "r²SCAN+rVV10 single point (14 atoms, 72 k-points): 1.8 min on 4 vCPUs (Intel Xeon).", "Together these used 12 vCPU-minutes."]}}